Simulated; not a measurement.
{"formula": "CaY5Au6", "space_group": "Cmmm", "property": "electric field gradients and quadrupole couplings", "method": {"name": "r²SCAN", "program": "dft", "known_error": "These runs use's own PAW data, which differ from the ground state's."}, "notes": ["The gradients are for atoms at rest. Vzz is the tensor's principal value of largest size. A coupling is the size of eQVzz/h, for the isotope's tabulated quadrupole moment Q (Stone, IAEA, INDC(NDS)-0833, 2021). A site's number counts its element's sites in the structure's order.", "Spin–orbit coupling is left out, which can move the gradients at and beside Au. In our tests it moved some heavy elements' by next to nothing, and Bi's in Bi₂Se₃ by over half."], "caution": "Some of these results are doubtful; see the notes after them.", "structure": {"cell": {"a": 5.064, "b": 15.2, "c": 7.197}, "sites": [["Ca", "2a", 0, 0, 0], ["Y", "2d", 0, 0, 0.5], ["Y", "4i", 0, 0.3359, 0], ["Y", "4j", 0, 0.3339, 0.5], ["Au", "4l", 0, 0.5, 0.2626], ["Au", "8n", 0, 0.1719, 0.2522]], "relaxed_in": "r²SCAN", "starting_structure": "a calculated one from the Alexandria database"}, "values": {"sites": {"Ca": {"Vzz_1e21_V_per_m2": -0.22, "asymmetry": 0.57, "isotope": "43Ca", "quadrupole_coupling_size_MHz": 0.22, "highest_NQR_line_MHz": 0.046}, "Y1": {"Vzz_1e21_V_per_m2": -1.31, "asymmetry": 0.46}, "Y2": {"Vzz_1e21_V_per_m2": -0.65, "asymmetry": 0.36}, "Y3": {"Vzz_1e21_V_per_m2": 0.49, "asymmetry": 0.05}, "Au1": {"Vzz_1e21_V_per_m2": 3.95, "asymmetry": 0.23, "Vzz_axis": "along a", "isotope": "197Au", "quadrupole_coupling_size_MHz": 52.3, "highest_NQR_line_MHz": 26.4}, "Au2": {"Vzz_1e21_V_per_m2": 4.61, "asymmetry": 0.39, "Vzz_axis": "along its bonds to Ca and Y", "isotope": "197Au", "quadrupole_coupling_size_MHz": 61.0, "highest_NQR_line_MHz": 31.3}}}, "ground_state": {"method": "r²SCAN", "program": "dft", "energy_above_hull_meV_per_atom": 35, "magnetic_order": "none"}, "notes_on_the_results": {"notes": ["At Au1, a coarser mesh of k-points changes the gradient by 6%.", "At Au2, a coarser mesh of k-points changes the gradient by 6%.", "By Löwdin's projections in the DFT code, Au1's d orbitals hold 9.62 electrons, and dxy + dx²−y² − (dxz + dyz)/2 − dz² is −0.01, with z along the axis of Vzz; Au2's d orbitals hold 9.61 electrons, and dxy + dx²−y² − (dxz + dyz)/2 − dz² is −0.01, with z along the axis of Vzz. These counts move charge from anions to cations, so they compare only between sites with like neighbours, and to about 0.03 electron. A positive imbalance makes Vzz more positive, but uneven p orbitals, which aren't counted, often outweigh it.", "The gradient at Au1 and Au2 is less sure than the known error says. Those of linear gold(I) were 11 to 38% too small, and those of square-planar gold(III) up to 1.9 mm/s off, most of all where the measured one is near zero.", "At Ca, Y1, Y2 and Y3, a coarser mesh of k-points may change the gradient by up to a quarter, or by 0.04 × 10²¹ V/m² where it is small."]}, "run_times": {"this_property": ["r²SCAN single point with electric field gradients (12 atoms, 648 k-points): 50 s on 4 vCPUs (Intel Xeon).", "r²SCAN single point with electric field gradients on a coarser k-mesh as a check (12 atoms, 320 k-points): 58 s on 4 vCPUs (Intel Xeon).", "r²SCAN single point (12 atoms, 320 k-points): 11 s on 16 vCPUs (AMD EPYC).", "Together these used 10 vCPU-minutes."]}}